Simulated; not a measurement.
{"formula": "WMoSe4", "space_group": "P-6m2", "property": "a calculation that gave no result", "of": {"calculation": "the vibrations' shifts with pressure"}, "method": {"name": "the vibrations' shifts with pressure, for the crystal as relaxed in r²SCAN+rVV10", "program": "dft"}, "caution": "The crystal's structure or ground state is in some doubt; see the notes after the results.", "structure": {"cell": {"a": 3.305, "c": 13.125}, "sites": [["W", "1a", 0, 0, 0], ["Mo", "1d", "1/3", "2/3", 0.5], ["Se", "2h", "1/3", "2/3", 0.1267], ["Se", "2i", "2/3", "1/3", 0.3737]], "relaxed_in": "r²SCAN+rVV10", "starting_structure": "a calculated one from the Open Quantum Materials Database"}, "ground_state": {"method": "r²SCAN+rVV10", "program": "dft", "energy_above_hull_meV_per_atom": 3, "magnetic_order": "none"}, "notes_on_the_results": {"notes": ["It stopped with an error.", "The remaining notes are on the crystal's structure and ground state.", "The crystal's relaxation began in space group Amm2 with 6 atoms in the primitive cell, and ended within 0.03 Å of the higher symmetry of space group P-6m2.", "At its size, the gap in r²SCAN+rVV10 is typically 20 to 40% too narrow, by our tests, and can be under half the real one."]}, "run_times": {"this_calculation": ["r²SCAN+rVV10 relaxation in a fixed cell, 6 runs (6 atoms, 363 k-points): from 9 s (2 steps) to 17 s (4 steps) on 16 vCPUs (AMD EPYC), summing to 77 s.", "r²SCAN+rVV10 finite-difference Γ-point phonons with their ground state, 3 runs (6 atoms): from 56 s (200 k-points) to 3.4 min (864 k-points) on 16 vCPUs (AMD EPYC), summing to 7.7 min.", "The DFT code, check of an input that wasn't run, unfinished: 1 s on 16 vCPUs (AMD EPYC).", "Together these used 2.4 vCPU-hours."]}}